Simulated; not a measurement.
{"formula": "Am(CN2)Cl", "space_group": "P2_1/m", "property": "magnetic ordering temperature, exchange couplings and magnons", "method": {"name": "r²SCAN fit to collinear orders' energies, with a classical Monte Carlo", "program": "The DFT code and UppASD 6.0.2", "known_error": "Our tests had too few crystals with such spins to give its error."}, "notes": ["The couplings are from the energies of collinear orders, with the relaxed crystal held. 16 runs were made, in cells of up to 20 atoms. The k-meshes have 60 to 120 points.", "The Curie–Weiss temperature is much rougher than an ordering temperature, and can have the wrong sign where couplings compete.", "With the same couplings, quantum spins S would have mean-field and Curie–Weiss temperatures (S + 1)/S times as large as these classical ones.", "The remaining notes are on the crystal's structure and ground state.", "Nearly all the compounds of Am from which the hull is built are copies of like elements' compounds, so a missing competing phase is likelier than usual.", "A partly filled 5f shell has several states in r²SCAN, and a calculation can end in one that is up to 0.1 eV per atom above the lowest, with another gap and another ranking of the magnetic orders. In our tests against measurement, r²SCAN bound trivalent americium too weakly, by about 0.8 eV for each Am atom, and tetravalent by 0.4. So it can make americium divalent where it really isn't.", "The ground state's moments on americium are the spins alone, without the orbital moments that spin–orbit coupling brings. In trivalent americium, the usual kind, the orbital moment cancels the spin, so americium may really have no moment.", "r²SCAN puts the filled 5f levels of americium too high and the empty ones too low, so the real gap may be much wider than r²SCAN's, as it was by 1.5 to 2 eV in our tests of three dioxides.", "r²SCAN can choose the wrong magnetic order, or give one to a crystal that really has none."], "caution": "Some of these results are doubtful; see the notes after them.", "values": {"curie_temperature_K": null}, "structure": {"cell": {"a": 5.256, "b": 3.92, "c": 7.464, "beta": 101.51}, "sites": [["Am", "2e", 0.1731, 0.25, 0.2347], ["C", "2e", 0.3544, 0.25, 0.858], ["N", "2e", 0.1282, 0.25, 0.8824], ["N", "2e", 0.5777, 0.25, 0.8388], ["Cl", "2e", 0.7429, 0.25, 0.4564]], "relaxed_in": "r²SCAN", "starting_structure": "a guess, made by putting other elements into another crystal's structure, with its cell estimated from like compounds, by learned potentials and a fit to DFT's volumes"}, "ground_state": {"method": "r²SCAN", "program": "dft", "energy_above_hull_meV_per_atom": 0, "magnetic_order": "ferromagnetic"}, "notes_on_the_results": {"notes": ["Because of the f moments of Am, none of the figures below is given as a value.", "They are fitted to E = −Σ J e·e over pairs of unit vectors, so a positive J favours parallel spins. There are 7 couplings, out to 6.6 Å, which take in those of longer bonds. The model lacks a coupling between spins two steps apart along a row of neighbours, at 7.8 Å, which no order in a merely doubled cell can show. The fit misses the energies by 0.10 meV per spin, where those energies span 23 meV per spin. The spins are Am 6.0 μB, by the orders' net moments. Spin–orbit coupling is left out, and the functional describes the f moments of Am badly, so what follows may be far from the truth.", "The chief couplings in meV, each with the first atom's number of such neighbours: Am–Am +3.54 (2 at 3.92 Å), +4.01 (2 at 4.11 Å), +0.64 (2 at 5.07 Å), +0.83 (2 at 5.09 Å), +3.14 (2 at 5.26 Å), +0.45 (2 at 5.72 Å), +1.84 (4 at 6.56 Å).", "All of one atom's couplings add up to: Am +32.6 meV.", "In the model this order is stable against every small turn, so no spiral, canting or other order lies lower. But the coupling that the model lacks, two steps along a row, can turn such an order into a spiral, and usually lowers the ordering temperature. So a spiral isn't ruled out for the crystal.", "In a classical Monte Carlo (UppASD) it orders at 98 K, against 126 K in mean field. The Curie–Weiss temperature is +126 K for these classical spins.", "Magnons, by UppASD's linear spin-wave theory without anisotropy: their band is 16 meV wide, and the stiffness D of ħω = Dq² is 39 meV Å², the geometric mean of three principal values that run from 20 to 70. That is an exchange stiffness A of 1.3 pJ/m."]}, "run_times": {"this_property": ["r²SCAN single point, 2 runs (10 atoms, 120 k-points, spin-polarised): 36 to 57 s each on 4 vCPUs (Intel Xeon).", "r²SCAN single point, 14 runs (20 atoms, spin-polarised): from 12 s to 1.7 min (both of those: 60 k-points) on 16 vCPUs, summing to 9.5 min.", "UppASD, classical Heisenberg Monte Carlo temperature scan with the model's ground state and spin waves (2 spins and 16 couplings per cell, supercells of some thousands of spins): 20 s on 16 vCPUs (AMD EPYC).", "Together these used 2.7 vCPU-hours."]}}